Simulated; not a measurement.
{"formula": "MgWO4", "space_group": "P2/c", "property": "electric field gradients and quadrupole couplings", "method": {"name": "r²SCAN", "program": "dft", "known_error": "In our tests on 74 crystals, 83 quadrupole couplings of various elements lay typically 10% from the measured ones, and within 25% four times in five, though small ones can be far off."}, "notes": ["The gradients are for atoms at rest. Vzz is the tensor's principal value of largest size. A coupling is the size of eQVzz/h, for the isotope's tabulated quadrupole moment Q (Stone, IAEA, INDC(NDS)-0833, 2021). A site's number counts its element's sites in the structure's order.", "Spin–orbit coupling is left out, which can move the gradients at and beside W. In our tests it moved some heavy elements' by next to nothing, and Bi's in Bi₂Se₃ by over half.", "We haven't compared a gradient at W with measurement, so the known error doesn't cover it.", "The remaining notes are on the crystal's structure and ground state.", "In a wide-gap oxide of Ti, V, Nb, Ta, Mo or W, the gap in r²SCAN is typically 0 to 15% below the measured edge of absorption, by our tests."], "caution": "The crystal's structure or ground state is in some doubt; see the notes after the results.", "structure": {"cell": {"a": 4.685, "b": 5.687, "c": 4.923, "beta": 90.5}, "sites": [["Mg", "2e", 0, 0.1712, 0.25], ["W", "2f", 0.5, 0.6827, 0.25], ["O", "4g", 0.243, 0.1229, 0.5995], ["O", "4g", 0.284, 0.3925, 0.0634]], "relaxed_in": "r²SCAN", "starting_structure": "a measured one from the Crystallography Open Database"}, "values": {"sites": {"Mg": {"Vzz_1e21_V_per_m2": 0.45, "asymmetry": 0.23, "Vzz_axis": "along b", "isotope": "25Mg", "quadrupole_coupling_size_MHz": 2.17, "highest_NQR_line_MHz": 0.644}, "W": {"Vzz_1e21_V_per_m2": 20.0, "asymmetry": 0.68}, "O1": {"Vzz_1e21_V_per_m2": -1.06, "asymmetry": 0.7, "isotope": "17O", "quadrupole_coupling_size_MHz": 0.657, "highest_NQR_line_MHz": 0.182}, "O2": {"Vzz_1e21_V_per_m2": -3.41, "asymmetry": 0.55, "isotope": "17O", "quadrupole_coupling_size_MHz": 2.11, "highest_NQR_line_MHz": 0.601}}}, "ground_state": {"method": "r²SCAN", "program": "dft", "energy_above_hull_meV_per_atom": 0, "magnetic_order": "none"}, "notes_on_the_results": {"notes": ["The remaining notes are on the crystal's structure and ground state.", "Only estimates put some other structures of this formula higher, so one may still be lower. They rest partly on a stored DFT result in the DFT code's r²SCAN, and partly on a structure that a learned potential relaxed, and DFT didn't."]}, "run_times": {"this_property": ["r²SCAN single point with electric field gradients (12 atoms, 300 k-points): 19 s on 4 vCPUs (Intel Xeon)."]}}